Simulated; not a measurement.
{"formula": "LaMg14Al", "space_group": "P-6m2", "property": "orbital make-up of the electronic states", "method": {"name": "r²SCAN, with Löwdin's projections of the states", "program": "our DFT code", "known_error": "In our tests on 61 crystals, our DFT code and VASP agreed within 0.05 eV on a centre and 1 point on a share nine times in ten, but another choice of orbitals often changes a share by 10 to 60% of itself, and typically moves a centre by 0.1 eV, or by 0.3 for an early metal's d and 0.7 for a metal's p."}, "notes": ["Our DFT code projects the states on free atoms' orbitals, made orthogonal by Löwdin's method, and our own script averages over energy, so counts and shares are approximate.", "A shell's centre is the mean energy of the middle 80% of its filled states, over all its element's atoms, and its marks are the means around their 10% and 90% points. Its count includes its share of the bonds, so a formally empty shell has one too.", "Energies are from the Fermi level, and states are counted down to −12 eV, or −17 for La 5d and Al 3p. A shell may have gaps between its marks, so its centre is a mean and needn't be a level. Weight in a distant band can pull a mark far out, and the centre too.", "Densities of states are of both spins, and are converged to about 5%, except beside narrow peaks and in dips. Those at the Fermi level are averaged over about 0.1 eV, so beside a steep edge they take in its tail.", "The d shell of La is wide enough to take in part of the neighbours' states, so its weight in the filled states and at the Fermi level can be too high.", "The f shell of La is empty in the free atom, so its count is mixed in from other states, and its weight in the filled states and at the Fermi level depends much on the projection."], "caution": "Some of these results are doubtful; see the notes after them.", "values": {"filled_shells": {"La 5d": {"electrons_per_atom": 3.9, "centre_eV": -1.11, "lower_mark_eV": -3.3, "upper_mark_eV": -0.1}, "La 4f": {"electrons_per_atom": 0.1, "centre_eV": -1.0, "lower_mark_eV": -2.7, "upper_mark_eV": -0.1}, "Al 3p": {"electrons_per_atom": 3.5, "centre_eV": -2.5, "lower_mark_eV": -4.8, "upper_mark_eV": -0.5}}, "states_at_the_fermi_level_per_eV_per_atom": 0.48, "mean_states_per_eV_per_atom_in_ranges_from_the_fermi_level": {"−1.5 to 0 eV": 0.48, "−0.3 to 0 eV": 0.58, "0 to 0.3 eV": 0.4, "0 to 1.5 eV": 0.45}, "shares_at_the_fermi_level_percent": {"La 5d": 25, "Al 3p": 11, "La 4f": 1, "the rest": 63}, "states_at_the_fermi_level_per_eV_per_atom_of_its_element": {"La 5d": 1.94, "La 4f": 0.068, "Al 3p": 0.83}}, "structure": {"cell": {"a": 6.508, "c": 10.287}, "sites": [["La", "1a", 0, 0, 0], ["Mg", "2h", "1/3", "2/3", 0.2367], ["Mg", "3j", 0.5086, 0.4914, 0], ["Mg", "3k", 0.4957, 0.5043, 0.5], ["Mg", "6n", 0.8337, 0.1663, 0.2633], ["Al", "1b", 0, 0, 0.5]], "relaxed_in": "r²SCAN", "starting_structure": "a calculated one from the Alexandria database"}, "ground_state": {"method": "r²SCAN", "program": "our DFT code", "energy_above_hull_meV_per_atom": 112, "magnetic_order": "none"}, "notes_on_the_results": {"notes": ["Within 1.5 eV of the Fermi level the density of states, per eV and atom and averaged over about 0.1 eV, is highest (0.59) at −0.20 eV. Within 1.5 eV of the Fermi level it is lowest (0.31) at +1.10 eV.", "The rest of the states lies in shells that aren't named, such as most elements' outer s, or in no orbital, as between the atoms. At the Fermi level it is so large that the named shells are a poor description. Most metals' empty p shells aren't projected on, so their neighbours' counts and shares take in part of that weight.", "The remaining notes are on the crystal's structure and ground state.", "Another structure of this formula, one from the Materials Project in space group Amm2, lies 31 meV per atom below the crystal."]}, "run_times": {"this_property": ["Our DFT code, r²SCAN single point with density of states (16 atoms, 196 k-points, 1,008-point k-mesh for the density of states): 58 s on 16 vCPUs (Intel Xeon)."]}}